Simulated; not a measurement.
{"formula": "C2H2Cl2Cu2N3", "space_group": "Pnna", "property": "electric field gradients and quadrupole couplings", "method": {"name": "r²SCAN+rVV10", "program": "dft", "known_error": "In our tests on 74 crystals, none a known magnet or with a U, 83 quadrupole couplings lay typically 10% from the measured ones, but small ones can be far off, and in four salts with nearly degenerate d orbitals Fe's Mössbauer splittings were mostly 1.6 to 3 times too large."}, "notes": ["The gradients are for atoms at rest. Vzz is the tensor's principal value of largest size. A coupling is the size of eQVzz/h, for the isotope's tabulated quadrupole moment Q (Stone, IAEA, INDC(NDS)-0833, 2021). A site's number counts its element's sites in the structure's order.", "The gradients are those of the magnetic state, whose order, uneven filling of the orbitals or slight distortion can give a site a gradient or an asymmetry that the structure's symmetry forbids. Where it makes a site's atoms differ, the largest is given. An NQR line leaves out the hyperfine field of that order, which would split it.", "Our tests had no ²H, and no ¹⁴N in a molecule. Where water or a CH₃, NH₃ or NH₄ group turns, a measured coupling is an average, and can be far smaller.", "The remaining notes are on the crystal's structure and ground state.", "r²SCAN binds monovalent Cu in halides too weakly against divalent Cu and the metal, by 0.3 to 0.5 eV for each Cu atom in our tests against measurement. So it makes the real CuCl, CuBr and CuI unstable, and halides with less Cu too stable.", "Without a U, the gap in r²SCAN+rVV10 of a compound with moments on an open d shell can be several times too narrow.", "r²SCAN+rVV10 can choose the wrong magnetic order, or give one to a crystal that really has none."], "caution": "The crystal's structure or ground state is in some doubt; see the notes after the results.", "values": {"sites": {"Cu1": {"Vzz_1e21_V_per_m2": -7.57, "asymmetry": 0.26, "Vzz_axis": "at 89° to its shortest bond (to N)", "isotope": "63Cu", "quadrupole_coupling_size_MHz": 40.2, "highest_NQR_line_MHz": 20.4}, "Cu2": {"Vzz_1e21_V_per_m2": 10.6, "asymmetry": 0.51, "Vzz_axis": "at 90° to its shortest bond (to N)", "isotope": "63Cu", "quadrupole_coupling_size_MHz": 56.3, "highest_NQR_line_MHz": 29.3}, "C": {"Vzz_1e21_V_per_m2": -2.12, "asymmetry": 0.41}, "N1": {"Vzz_1e21_V_per_m2": -4.27, "asymmetry": 0.66, "isotope": "14N", "quadrupole_coupling_size_MHz": 2.11, "highest_NQR_line_MHz": 1.93}, "N2": {"Vzz_1e21_V_per_m2": 6.56, "asymmetry": 0.45, "isotope": "14N", "quadrupole_coupling_size_MHz": 3.24, "highest_NQR_line_MHz": 2.8}, "H": {"Vzz_1e21_V_per_m2": 2.9, "asymmetry": 0.09, "isotope": "2H", "quadrupole_coupling_size_MHz": 0.201, "highest_NQR_line_MHz": 0.155}, "Cl": {"Vzz_1e21_V_per_m2": 7.75, "asymmetry": 0.76, "isotope": "35Cl", "quadrupole_coupling_size_MHz": 15.3, "highest_NQR_line_MHz": 8.36}}}, "structure": {"cell": {"a": 6.747, "b": 6.928, "c": 12.105}, "sites": [["Cu", "4a", 0, 0, 0], ["Cu", "4c", 0.25, 0, 0.4668], ["C", "8e", 0.0932, 0.0089, 0.2399], ["N", "4c", 0.25, 0, 0.3087], ["N", "8e", 0.1494, 0.0055, 0.1354], ["H", "8e", 0.0591, 0.5174, 0.7663], ["Cl", "8e", 0.2111, 0.2491, 0.9217]], "relaxed_in": "r²SCAN+rVV10", "starting_structure": "a measured one from the Crystallography Open Database"}, "ground_state": {"method": "r²SCAN+rVV10", "program": "dft", "energy_above_hull_meV_per_atom": 143, "magnetic_order": "ferromagnetic", "kind_of_order_is_decided_in_this_method": false}, "notes_on_the_results": {"notes": ["By Löwdin's projections, Cu1's d orbitals hold 9.42 electrons, and dxy + dx²−y² − (dxz + dyz)/2 − dz² is −0.45, with z along the axis of Vzz; Cu2's d orbitals hold 9.73 electrons, and dxy + dx²−y² − (dxz + dyz)/2 − dz² is −0.10, with z along the axis of Vzz. These counts move charge from anions to cations, so they compare only between sites with like neighbours, and to about 0.03 electron. A positive imbalance makes Vzz more positive, but uneven p orbitals, which aren't counted, often outweigh it.", "The remaining notes are on the crystal's structure and ground state.", "The magnetic order is undecided, since the lowest states are too close to rank with confidence."]}, "run_times": {"this_property": ["r²SCAN+rVV10 single point with electric field gradients (44 atoms, 64 k-points, spin-polarised): 60 s on 16 vCPUs (AMD EPYC).", "r²SCAN+rVV10 single point (44 atoms, 64 k-points, spin-polarised): 3.4 min on 16 vCPUs (Intel Xeon).", "Together these used 70 vCPU-minutes."]}}